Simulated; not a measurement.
{"formula": "Ba2Pd6InAl", "space_group": "C2/m", "property": "relaxed structure and formation energy", "method": {"name": "r²SCAN", "program": "dft", "known_error": "On alloys and other crystals with few anions or none in our tests, it missed measured formation enthalpies by 0.05 eV per atom and volumes by 1.5% on average. Its competing phases and elements may have used any of our builds. Put on one zero, their energies agreed within 0.13 meV per atom in nine of ten, but about one magnetic run in fifty ended in another state."}, "notes": ["A learned potential took the relaxation's first steps, and DFT finished it. No distortion of lower symmetry was looked for, except any that an order of spins or orbitals brings, so the crystal may be unstable against one.", "The hull is built from a list of measured and predicted phases of these elements, in the same method. Most of those were relaxed by a learned potential and then loosely by DFT, which in a few left the potential's cell as it was.", "In our tests the cohesive energies of 22 transition metals missed by 0.4 eV per atom on average, and a compound carries its elements' errors in proportion.", "The states at the Fermi level are averaged over about 0.1 eV.", "A label such as Pd1 counts that element's sites, in the structure's order.", "Our list of phases has no other structure of this formula, so none was compared."], "values": {"formation_energy_eV_per_atom": -0.634, "energy_above_hull_meV_per_atom": 90, "cohesive_energy_eV_per_atom": 4.1, "band_gap_eV": 0.0, "states_at_fermi_level_per_eV_per_atom": 0.28, "unenhanced_sommerfeld_coefficient_mJ_per_K2_per_mol_of_atoms": 0.67, "density_g_per_cm3": 7.66, "volume_Å3_per_atom": 22.88, "magnetic_order": "none", "dimensions_of_bonding": 3, "is_polar": false, "nearest_neighbours_Å": {"Pd–Al": 2.49, "Pd–In": 2.68, "Ba–Pd": 3.28}, "neighbours": {"Ba": "11 Pd at 3.28 to 3.61 Å, 2 In at 3.71 Å and 2 Al at 3.72 Å", "Pd1": "1 Al at 2.57 Å, 4 Pd (2 at 2.69 and 2 at 2.74 Å), 1 In at 2.72 Å and 3 Ba (2 at 3.28 and 1 at 3.47 Å) [2 more Pd at 3.39 Å]", "Pd2": "1 Al at 2.49 Å, 1 In at 2.68 Å, 4 Pd at 2.69 to 2.86 Å and 4 Ba (1 at 3.29, 1 at 3.53 and 2 at 3.61 Å)", "In": "6 Pd (4 at 2.68 and 2 at 2.72 Å) and 4 Ba at 3.71 Å", "Al": "6 Pd (4 at 2.49 and 2 at 2.57 Å)"}, "lowest_mixture_of_other_formulas": [{"formula": "BaPd2In", "space_group": "Pmmn", "share_of_atoms": 0.4, "formation_energy_eV_per_atom": -0.701, "structure_is_from": "OQMD"}, {"formula": "Pd2Al", "space_group": "Pnma", "share_of_atoms": 0.3, "formation_energy_eV_per_atom": -0.828, "structure_is_from": "the Materials Project"}, {"formula": "BaPd2", "space_group": "Fd-3m", "share_of_atoms": 0.3, "formation_energy_eV_per_atom": -0.648, "structure_is_from": "the Materials Project"}], "energy_above_that_mixture_meV_per_atom": 90}, "structure": {"cell": {"a": 12.383, "b": 5.701, "c": 8.566, "beta": 130.82}, "sites": [["Ba", "4i", 0.2492, 0, 0.7969], ["Pd", "4i", 0.2529, 0, 0.3957], ["Pd", "8j", 0.0237, 0.2507, 0.2854], ["In", "2a", 0, 0, 0], ["Al", "2d", 0, 0.5, 0.5]], "relaxed_in": "r²SCAN", "before_relaxation": {"source": "a calculated one from the Alexandria database", "space_group": "C2/m", "cell": {"a": 12.467, "b": 5.779, "c": 8.645, "beta": 130.96}, "sites": [["Ba", "4i", 0.2501, 0, 0.7951], ["Pd", "4i", 0.2527, 0, 0.3986], ["Pd", "8j", 0.0206, 0.2508, 0.2831], ["In", "2a", 0, 0, 0], ["Al", "2d", 0, 0.5, 0.5]]}}, "notes_on_the_results": {"notes": ["The formation energy is relative to bcc Ba, fcc Pd (ferromagnetic in r²SCAN, unlike the real metal; the moments lower that metal by about 10 meV per Pd atom), tetragonal In and fcc Al.", "No lower state came from starting with parallel spins.", "Its electrons could fill whole bands, but these overlap the next by at least 1.13 eV."]}, "run_times": {"relaxation_and_ground_state": ["The learned potential PET-MAD, first guess at the structure, which DFT may not use (10 atoms): 16 s on 4 vCPUs (AMD EPYC).", "r²SCAN single point, 2 runs (10 atoms): 9 s (144 k-points, light settings) and 12 s (45 k-points, spin-polarised) on 4 vCPUs (AMD EPYC).", "r²SCAN single point, 3 runs (10 atoms): from 7 s (144 k-points, spin-polarised, light settings) to 11 s (384 k-points) on 16 vCPUs (AMD EPYC), summing to 26 s.", "r²SCAN relaxation (10 atoms, 180 k-points, 5 steps): 15 s on 16 vCPUs (AMD EPYC).", "r²SCAN single point with band energies (10 atoms, 200 k-points, bands at 300 k-points): 12 s on 16 vCPUs (AMD EPYC).", "Together these used 17 vCPU-minutes."]}}